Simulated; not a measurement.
{"formula": "Dy2Co12P7", "space_group": "P-6", "property": "magnetic ground state among collinear orders", "method": {"name": "r²SCAN", "program": "our DFT code", "known_error": "On metals of V to Ni other than oxides and halides in our tests, it told rightly whether a magnet has a net moment or is an antiferromagnet in 82 of 96, made strong magnets' net moments 14% too large on average, and gave moments to 13 of 22 that have no magnetic order. Its competing phases and elements may have used any of our builds. Put on one zero, their energies agreed within 0.13 meV per atom in nine of ten, but about one magnetic run in fifty ended in another state."}, "notes": ["The moments are spins alone, and a site's is that within a sphere whose radius is about 0.4 of its atom's shortest bond.", "A label such as Co1 counts that element's sites, in the structure's order.", "The polarisation is averaged over about 0.1 eV.", "Moments that are too large can reverse the polarisation's sign, as they do in iron.", "Dy is calculated as trivalent, with its 4f electrons held in the core, so their moment and levels are left out. Its PAW file is pslibrary's, regenerated with an added f projector that was set by agreement with VASP.", "In our tests r²SCAN made most magnetic metals' net moments too large, a few by over half. A weak moment can be several times too large, and even a large one may not be real."], "caution": "Some of these results are doubtful; see the notes after them.", "structure": {"cell": {"a": 8.896, "c": 3.629}, "sites": [["Dy", "1a", 0, 0, 0], ["Dy", "1d", "1/3", "2/3", 0.5], ["Co", "3j", 0.0947, 0.3931, 0], ["Co", "3j", 0.393, 0.2142, 0], ["Co", "3k", 0.0501, 0.7654, 0.5], ["Co", "3k", 0.5471, 0.1209, 0.5], ["P", "1e", "2/3", "1/3", 0], ["P", "3j", 0.078, 0.6344, 0], ["P", "3k", 0.2628, 0.042, 0.5]], "relaxed_in": "r²SCAN", "starting_structure": "a calculated one from the Materials Project"}, "values": {"magnetic_order_without_4f_moments": "ferromagnetic", "kind_of_order_is_decided_in_this_method": true, "net_moment_without_4f_moments_μB_per_formula_unit": 9.13, "magnetisation_without_4f_moments_T": 0.43, "site_moments_without_4f_moments_μB": {"Co1": 0.81, "Co2": 0.61, "Co3": 0.45, "Co4": 1.44}, "spin_polarisation_at_fermi_level_percent_without_4f_moments": 76, "list_of_orders": [{"order": "parallel spins", "energy_meV_per_magnetic_atom": 0}, {"order": "spins opposed in none of the Co2–Co4 pairs at 2.64 Å, none of the Co4–Co4 pairs at 3.63 Å and 2/3 of the Co1–Co2 pairs at 3.71 Å", "energy_meV_per_magnetic_atom": 13.0}, {"order": "spins opposed in 1/3 of the Co2–Co4 pairs at 2.64 Å, none of the Co4–Co4 pairs at 3.63 Å and none of the Co1–Co2 pairs at 3.71 Å", "energy_meV_per_magnetic_atom": 29}]}, "ground_state": {"method": "r²SCAN", "program": "our DFT code", "energy_above_hull_meV_per_atom": 0}, "notes_on_the_results": {"notes": ["By their coarse meshes of k-points, the list's energies can be several meV off.", "This is the lowest state found from 17 collinear starts. The list's distances and energies, per magnetic atom, are from rougher runs with fewer k-points, on the structure relaxed from parallel spins. With the two compared states relaxed and with the full k-points, the best other state lies 12.4 meV per magnetic atom higher. The list leaves out further states, from +34 up. The atoms that count as magnetic here are 3/4 of the Co."]}}